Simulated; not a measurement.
{"formula": "Tl2CdCl4", "space_group": "Pbam", "property": "refractive index and optical absorption", "method": {"name": "r²SCAN+rVV10 by independent particles, moved to HSE06's gap, without excitons, local fields, phonons or spin–orbit coupling", "program": "dft", "known_error": "In our tests on 54 crystals with direct gaps over 1.2 eV, it missed the refractive index measured below the gap by 3% on average, while Abbe numbers were about a quarter too high, and absorption near the edge was often only half the measured."}, "notes": ["If p, d or f levels of Tl form a band edge, spin–orbit coupling mixes them, which can brighten a weak or forbidden transition, though not one that parity forbids, and can shrink the spread between polarisations.", "The onsets share the error of HSE06's gap. In our tests on ten halides of Tl or Pb, HSE06 without spin–orbit coupling missed the measured gap by 0.3 eV on average, either way.", "In our tests on five halides of Tl or Pb, HSE06's gap with the coupling was 0.4 to 1.0 eV narrower than the measured one.", "Coordinates of k are in the reciprocal axes of the conventional cell.", "The remaining notes are on the crystal's structure and ground state.", "Without spin–orbit coupling, the gap in r²SCAN+rVV10 of a halide of Tl or Pb is typically about 10% too narrow.", "With spin–orbit coupling a gap in r²SCAN+rVV10 is usually too narrow, so it needn't be nearer the real one than the gap without."], "caution": "Some of these results are doubtful; see the notes after them.", "values": {"refractive_index_at_long_wavelengths": 2.02, "electronic_permittivity": 4.08, "refractive_index_at_589_nm": 2.09, "refractive_index_at_589_nm_by_polarisation": {"along a": 2.11, "along b": 2.07, "along c": 2.08}, "birefringence_at_long_wavelengths": 0.042, "birefringence_at_589_nm": 0.047, "abbe_number": 21, "onset_of_direct_absorption_at_1_per_μm_eV": 3.89, "onset_above_band_gap_eV": 0.17, "onset_of_direct_absorption_at_10_per_μm_eV": 4.66, "direct_absorption_at_589_nm_per_μm": 0, "efficiency_of_an_ideal_solar_cell_0.5_μm_thick_by_direct_absorption_percent": 0.1}, "structure": {"cell": {"a": 8.301, "b": 11.776, "c": 4.011}, "sites": [["Tl", "4g", 0.0749, 0.3314, 0], ["Cd", "2b", 0, 0, 0.5], ["Cl", "4g", 0.1896, 0.0708, 0], ["Cl", "4h", 0.1394, 0.8046, 0.5]], "relaxed_in": "r²SCAN+rVV10", "starting_structure": "a calculated one from the Alexandria database"}, "ground_state": {"method": "r²SCAN+rVV10", "program": "dft", "energy_above_hull_meV_per_atom": 16, "magnetic_order": "none"}, "notes_on_the_results": {"notes": ["Every transition is moved up by 0.51 eV, which makes the least direct gap 3.72 eV, as in HSE06. That is also its band gap.", "The transition across r²SCAN+rVV10's least direct gap, at the zone-boundary point k = (0, 0, 0.5), is forbidden or nearly so: its Kane energy 2|p|²/m is under 0.01 eV. The first transition at that point whose mean Kane energy is 1 eV or more lies 0.16 eV higher.", "Some polarisation reaches 1 per μm at 3.87 eV, and at 4.51 eV all of them do, a spread of 0.65 eV. By axis, it is first reached at 4.34 eV along a, 4.51 eV along b and 3.87 eV along c.", "Up to 11 eV, the mean ε₂, smoothed by 0.1 eV, has a peak of 5.7 at 6.7 eV.", "Spin–orbit coupling, which is left out, narrows the least direct gap by 0.18 eV, and may move the onsets by as much."]}, "run_times": {"this_property": ["HSE06 single point with band energies (14 atoms, 20 k-points, bands at 7 k-points): 10 s on 16 vCPUs (AMD EPYC).", "r²SCAN+rVV10 single point with independent-particle optics (14 atoms, 48 k-points, 24-point k-mesh for the optics, 144 bands, k·p interpolation between the k-points): 1.8 min on 4 vCPUs (Intel Xeon).", "r²SCAN+rVV10 single point with independent-particle optics (14 atoms, 48 k-points, 1 k-point for the optics, 30 empty bands): 47 s on 4 vCPUs (Intel Xeon).", "Together these used 13 vCPU-minutes."]}}